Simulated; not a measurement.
{"formula": "Ba3Zr2S7", "space_group": "P4_2/mnm", "property": "the gap in a hybrid whose share of exact exchange follows the crystal's screening", "method": {"name": "a dielectric-dependent hybrid, starting from the crystal as relaxed in r²SCAN+rVV10", "program": "dft", "run_in": "DD-r²SCANH with spin–orbit coupling", "in_general": "DD-r²SCANH is r²SCAN with a share 1/ε∞ of exact exchange at every range. Elements beyond Ni bring spin–orbit coupling, except beside some lanthanides. Zero-point motion, narrowing wide gaps by up to 1 eV, is omitted. Allowing for both, over 39 solids (Riemelmoser et al., 2026, Nat. Commun. 17, 8323) its mean error was 0.1 eV for gaps under 4.5 eV and 0.4 above. HSE06 rivals it only below 2 eV. The DFT code gives the permittivity and the levels, and our own scripts find the band edges among them.", "caveats": ["This hybrid has no fitted number, but its authors chose r²SCAN as its base by agreement with measured band gaps, and this crystal may have been among those compared."]}, "structure": {"cell": {"a": 7.094, "c": 25.373}, "sites": [["Ba", "4f", 0.2455, 0.2455, 0], ["Ba", "8j", 0.2624, 0.2624, 0.1813], ["Zr", "8j", 0.2506, 0.2506, 0.4002], ["S", "4e", 0, 0, 0.1111], ["S", "4e", 0, 0, 0.4176], ["S", "4g", 0.2087, 0.7913, 0], ["S", "8h", 0, 0.5, 0.0956], ["S", "8j", 0.2174, 0.2174, 0.3019]], "relaxed_in": "r²SCAN+rVV10", "starting_structure": "a measured one from the Crystallography Open Database"}, "values": {"band_gap_by_DD-r²SCANH_in_eV": 1.88, "excess_of_the_least_direct_gap_over_the_band_gap_by_DD-r²SCANH_in_eV": 0.06, "electronic_permittivity_by_r²SCAN": 6.94}, "notes_on_the_results": {"notes": ["The DFT code calculated the crystal as relaxed in r²SCAN+rVV10, with no atom moved, in the dielectric-dependent hybrid DD-r²SCANH, which here is r²SCAN with 14.4% exact exchange at every range.", "That share is the inverse of the electronic permittivity, which by perturbation theory in r²SCAN is 6.94, the mean of the principal values 6.46, 7.19 and 7.19.", "Band gap in DD-r²SCANH, with spin–orbit coupling: 1.88 eV, indirect, from M to Γ. The least direct gap is 1.95 eV, at Γ. Without the coupling the band gap is the same."]}, "run_times": {"this_calculation": ["r²SCAN DFPT permittivity and Born charges with their ground state (48 atoms, 18 k-points, further k-points of its own for the field's response): 3.0 min on 16 vCPUs (AMD EPYC).", "r²SCAN-based global hybrid single point with band energies (48 atoms, 9 k-points, bands at 6 k-points): 10 min on 32 vCPUs (Intel Xeon).", "r²SCAN+SOC single point with band energies (48 atoms, 9 k-points, with a search for the band edges over many further k-points): 1.7 min on 16 vCPUs (Intel Xeon).", "r²SCAN-based global hybrid+SOC single point with band energies (48 atoms, 9 k-points, bands at 1 k-point): 3.3 h on 8 vCPUs (Intel Xeon).", "Together these used 33 vCPU-hours."]}}